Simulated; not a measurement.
{"property": "binding energies and charge levels of a defect pair", "host": "monoclinic HfO₂", "formula": "HfO2", "space_group": "P2_1/c", "defect": "Sn on a site of Hf next to an interstitial Li", "symbol": "Sn_Hf–Li_i", "method": "The defects' values and the gaps are calculated by DFT, and not measured. The main ones are the hybrid HSE06's, with PBE0's and r²SCAN's beside them where those were obtained. The program is the DFT code, a plane-wave PAW code, at 420 eV, with one mean-value k-point in each supercell. In every functional the cell is held at r²SCAN's lattice, and the host's sites and the distances between them are r²SCAN's. At each charge r²SCAN relaxed many starts in the small cell (sites, bonds made or broken, spins and random moves), and the best of those in the main cell. HSE06 then relaxed the best few at the charges that might be stable, with further starts where a carrier might settle on one atom. PBE0, whose gap is wider, relaxed HSE06's lowest states again. Charged cells have Kumagai and Oba's correction (Phys. Rev. B 89, 195205), by our own code, with the static permittivity. Band edges are the perfect crystal's in the same functional, a hybrid's from a coarse mesh plus r²SCAN's change to a fine one, and they aren't shifted to the measured gap. As a check of the size, r²SCAN's lowest structures were relaxed again in the large cell. There is no spin–orbit coupling, dispersion term or vibrational energy. Each run's spin is collinear and fixed. Open shells with no net spin were tried only on dangling bonds in a covalent crystal, or where some moments had turned over by themselves. Holes on separate anions were mostly tried only with parallel spins, so their net spin is undecided.", "known_error": "Against 60 measured levels of pairs, most of them in Si and none a deep one in an oxide, this method's HSE06 missed by 0.09 eV on average and by at most 0.42, so close levels or spins may be in the wrong order, and 14 of the 60 came out metastable or at or beyond a band's edge. Against 18 measured binding energies HSE06 missed by 0.21 eV on average and by at most 0.74, nearly always binding too strongly. Other functionals' values weren't checked against measurements. Levels in wide-gap oxides and nitrides are probably less sure, since they move with the share of exact exchange. The large cell moved about 95% of r²SCAN's levels and bindings by 0.09 eV or less, though it tends to move a layered host's further. Searching 61 defects again, with three times the random moves, found a lower state in HSE06 for 5 of them, by 0.2 to 0.5 eV, and at 7 of 183 stable charges.", "definitions": "The two parts are nearest neighbours of their kinds of site, and an interstitial lies beside its partner or on an atom beside it. A binding energy is the separate parts' energy less the pair's, so it's positive where they attract. At a fixed charge the parts share it in the cheapest way that their counted states allow, which may leave a hole (h⁺) or an electron (e⁻) to the crystal. At a given Fermi level each has its own stable charge, and electrons come and go at that level. A neutral defect is the lowest of its neutral state and its charged ones with their carriers given to the crystal, at the band's edge or self-trapped. Each charge has the lowest sites, shape and spin that were found for it, so a level may join states on unlike sites. Levels are thermodynamic. Stable charges, structures and unlabelled values are HSE06's. A level at or just beyond an edge is of a localised state, and may lie inside the real gap, above all where HSE06's is too narrow. Another functional's values are for the same charges, from its own valence band, and may lie outside its own gap. They're left out where no such state was obtained in it, or its lowest isn't counted. A state isn't counted if a carrier has over 30% of its weight spread on the far half of the atoms, so shallow, hydrogen-like levels are missing, and such a donor or acceptor shows as charged across the gap. Nor is one in which the host breaks down at an extreme charge, by joining its anions with more holes than the parts bring or by further atoms leaving their sites, though most that have a milder charge's shape do count, as do most pairs with v_O at +2. Such states weren't searched in full. A state's energy is its cell's less the perfect cell's, with its electrons exchanged at the valence band's top and no reservoir for its atoms. Its nearest atoms are in Å from its middle. An atom's moment is the spin in its share of the cell, which can be a neighbour's dangling bond's. A small v is a vacancy.", "notes_with_values_in_HSE06_unless_they_name_another_method": ["Some of these results are doubtful; see the notes after them."], "band_gap_eV": {"HSE06": 5.69, "PBE0": 6.45, "r2SCAN": 4.59}, "binding_energies": {"at_fixed_charge": [{"reaction": "Sn_Hf(0) + Li_i(+1) → Sn_Hf–Li_i(+1)", "binding_eV": {"HSE06": 0.21, "PBE0": 0.21, "r2SCAN": 0.19, "r2SCAN_in_the_large_cell": 0.19}}, {"reaction": "Sn_Hf(-2) + Li_i(+1) → Sn_Hf–Li_i(-1)", "binding_eV": {"HSE06": 0.73, "PBE0": 0.73, "r2SCAN": 0.7, "r2SCAN_in_the_large_cell": 0.72}}], "by_fermi_level_in_HSE06": [{"fermi_level": "the host's own trapped hole's", "reaction": "Sn_Hf(+1) + Li_i(+1) + e⁻ → Sn_Hf–Li_i(+1)", "binding_eV": {"HSE06": 0.16}}, {"fermi_level": "mid-gap", "reaction": "Sn_Hf(0) + Li_i(+1) → Sn_Hf–Li_i(+1)", "binding_eV": {"HSE06": 0.21}}, {"fermi_level": "the conduction band's bottom", "reaction": "Sn_Hf(-2) + Li_i(-1) → Sn_Hf–Li_i(-1) + 2 e⁻", "binding_eV": {"HSE06": 0.2}}], "between_neutral_defects_in_HSE06": {"binding_eV": {"HSE06": 1.1}, "with_their_carriers_in_the_crystal": []}}, "stable_charges_in_HSE06": [1, -1], "charge_transition_levels": [{"transition": "(+1/-1)", "above_valence_band_eV": {"HSE06": 4.28, "PBE0": 4.68, "r2SCAN": 3.56, "r2SCAN_in_the_large_cell": 3.56}, "below_conduction_band_in_HSE06_eV": 1.41}], "levels_of_metastable_charges_between": [{"transition": "(+1/0)", "above_valence_band_eV": {"HSE06": 4.54, "r2SCAN": 3.78}, "below_conduction_band_in_HSE06_eV": 1.15}, {"transition": "(0/-1)", "above_valence_band_eV": {"HSE06": 4.02, "r2SCAN": 3.34}, "below_conduction_band_in_HSE06_eV": 1.67}], "parts_alone": {"Sn_Hf": {"stable_charges_in_HSE06": [1, 0, -2], "charge_transition_levels": [{"transition": "(+1/0)", "above_valence_band_eV": {"HSE06": 0.16, "PBE0": 0.54}, "below_conduction_band_in_HSE06_eV": 5.53}, {"transition": "(0/-2)", "above_valence_band_eV": {"HSE06": 4.54, "PBE0": 4.94, "r2SCAN": 3.82, "r2SCAN_in_the_large_cell": 3.82}, "below_conduction_band_in_HSE06_eV": 1.15}], "levels_of_metastable_charges_between": [{"transition": "(0/-1)", "above_valence_band_eV": {"HSE06": 4.76, "PBE0": 5.17, "r2SCAN": 4.01, "r2SCAN_in_the_large_cell": 4.01}, "below_conduction_band_in_HSE06_eV": 0.92}, {"transition": "(-1/-2)", "above_valence_band_eV": {"HSE06": 4.31, "PBE0": 4.71, "r2SCAN": 3.62, "r2SCAN_in_the_large_cell": 3.63}, "below_conduction_band_in_HSE06_eV": 1.37}]}, "Li_i": {"stable_charges_in_HSE06": [1, -1], "charge_transition_levels": [{"transition": "(+1/-1)", "above_valence_band_eV": {"HSE06": 5.42, "PBE0": 5.82, "r2SCAN": 4.61, "r2SCAN_in_the_large_cell": 4.6}, "below_conduction_band_in_HSE06_eV": 0.27}], "levels_of_metastable_charges_between": [{"transition": "(+1/0)", "above_valence_band_eV": {"HSE06": 5.43, "PBE0": 5.83, "r2SCAN": 4.58, "r2SCAN_in_the_large_cell": 4.58}, "below_conduction_band_in_HSE06_eV": 0.26}, {"transition": "(0/-1)", "above_valence_band_eV": {"HSE06": 5.41, "PBE0": 5.81, "r2SCAN": 4.65, "r2SCAN_in_the_large_cell": 4.63}, "below_conduction_band_in_HSE06_eV": 0.28}]}}, "states": [{"method": "HSE06", "charge": 1, "stable_for_fermi_levels_eV": [0.0, 4.28], "net_spin_μB": 0, "structure": "One Li lies between the sites, with 5 O at 1.82 to 2.23 Å, 1 Sn at 2.41 Å and 1 Hf at 2.62 Å. One Sn lies on a 7-fold site of Hf, with 7 O at 2.04 to 2.54 Å and 1 Li at 2.41 Å. Those two atoms are 2.41 Å apart.", "energy_eV": {"HSE06": 9490.953}, "of_which_Kumagai_Oba_correction_eV": 0.043, "nearest_atoms": ["Li 0.61 0.21 -1.02", "Sn -0.61 -0.21 1.02", "O 1.58 1.66 -1.54", "O 1.03 -0.83 -2.50", "O -1.15 1.10 -0.58", "O 0.19 -0.90 2.76", "O -2.14 -1.35 1.78", "O 1.16 0.84 1.05", "O 0.56 -1.61 0.03", "O -1.65 1.31 2.02", "O -1.78 -1.36 -0.92", "Hf 2.88 0.20 -2.33", "O -0.78 1.32 -3.21", "Hf -0.13 2.84 -1.85", "Hf -0.19 -2.41 -1.84"], "next_state_found": {"method": "HSE06", "higher_by_eV": {"HSE06": 0.09}, "net_spin_μB": 0, "structure": "One Li lies between the sites, with 4 O at 1.80 to 2.00 Å, 3 Hf at 2.54 to 2.73 Å and 1 Sn at 2.77 Å. One Sn lies on a 7-fold site of Hf, with 7 O at 1.99 to 2.55 Å and 1 Li at 2.77 Å. Those two atoms are 2.77 Å apart."}}, {"method": "HSE06", "charge": 0, "stable_for_fermi_levels_eV": null, "net_spin_μB": 1, "structure": "One Li lies between the sites, with 5 O at 1.83 to 2.22 Å, 1 Sn at 2.40 Å and 2 Hf at 2.66 to 2.82 Å. One Sn lies on a 7-fold site of Hf, with 7 O at 2.05 to 2.60 Å and 1 Li at 2.40 Å. Those two atoms are 2.40 Å apart. Its largest moments, in μB, are 0.38 on Sn.", "energy_eV": {"HSE06": 9495.489}, "of_which_Kumagai_Oba_correction_eV": 0}, {"method": "HSE06", "charge": -1, "stable_for_fermi_levels_eV": [4.28, 5.69], "net_spin_μB": 0, "structure": "One Li lies between the sites, with 4 O at 1.81 to 1.98 Å, 4 Hf at 2.48 to 2.84 Å and 1 Sn at 2.66 Å. One Sn lies on a 7-fold site of Hf, with 7 O at 2.07 to 2.67 Å and 1 Li at 2.66 Å. Those two atoms are 2.66 Å apart.", "energy_eV": {"HSE06": 9499.51}, "of_which_Kumagai_Oba_correction_eV": 0.134, "nearest_atoms": ["Li 1.30 0.14 0.26", "Sn -1.30 -0.14 -0.26", "O 2.32 -1.14 -0.51", "O 0.22 1.08 1.56", "O 2.78 1.36 0.48", "O 0.71 1.17 -1.32", "O -3.09 -1.14 -0.55", "O -2.27 1.57 0.51", "O -1.88 0.60 -2.24", "Hf 1.09 2.62 0.18", "O -0.27 -1.74 1.40", "O 0.21 -1.82 -1.55", "Hf 0.68 -0.54 2.89", "O 2.02 -1.90 2.05", "Hf 1.57 -0.53 -2.46", "Hf 4.07 -0.09 -0.26", "Hf 1.14 -2.73 0.20"], "next_state_found": {"method": "HSE06", "higher_by_eV": {"HSE06": 0.06}, "net_spin_μB": 0, "structure": "One Li lies between the sites, with 5 O at 1.83 to 2.09 Å and 2 Hf at 2.43 to 2.54 Å. One Sn lies on a 7-fold site of Hf, with 7 O at 2.10 to 2.69 Å. Those two atoms are 4.47 Å apart."}}], "search": {"charges_tried": [-7, -6, -5, -4, -3, -2, -1, 0, 1], "r2SCAN_relaxations_in_the_small_cell": 569, "r2SCAN_relaxations_in_the_main_cell": 63, "HSE06_relaxations": 31}, "host_crystal": {"lattice": "relaxed in r²SCAN", "primitive_cell_Å": ["5.1140 0.0000 -0.0063", "0.0000 5.1815 0.0000", "-0.8642 0.0000 5.2243"], "atoms_Å": ["Hf 0.8923 0.2168 1.5230", "Hf 3.3574 4.9648 3.6950", "Hf 3.7896 2.8075 1.0828", "Hf 0.4602 2.3740 4.1351", "O -0.1845 3.8465 2.7241", "O 4.4343 1.3350 2.4938", "O 4.0022 1.2557 5.1060", "O 0.2476 3.9258 0.1120", "O 1.6318 0.8613 3.4243", "O 2.6180 4.3202 1.7937", "O 2.1859 3.4521 4.4058", "O 2.0639 1.7294 0.8121"], "static_permittivity_in_r2SCAN_xx_yy_zz": [19.8, 18.3, 15.0], "supercells": {"small": {"atoms": 96, "nearest_image_Å": 10.6}, "main": {"atoms": 144, "nearest_image_Å": 12.4, "matrix": [[-1, 2, -1], [1, 2, 1], [2, -1, -1]], "k_point": [0.23, -0.23, -0.208]}, "large": {"atoms": 288, "nearest_image_Å": 15.9}}}, "notes_on_the_results": {"notes_with_values_in_HSE06_unless_they_name_another_method": ["As the cell gives it, Sn_Hf–Li_i would also take the charge -3 within 0.3 eV of the conduction band. That isn't counted, as those electrons may be the host's own, and so may those of any level as near to that band.", "Sn_Hf–Li_i(-5) has a state in which atoms of the host have left their sites, which isn't counted, whether the host or a guest holds the further electrons. It would lie under the more positive charges for a Fermi level above 5.55 eV.", "Sn_Hf–Li_i(-4) has a state in which atoms of the host have left their sites, which isn't counted, whether the host or a guest holds the further electrons. It would lie under the more positive charges for a Fermi level above 5.57 eV.", "Sn_Hf–Li_i(-3) has a state in which atoms of the host have left their sites, which isn't counted, whether the host or a guest holds the further electrons. It would lie under the more positive charges for a Fermi level above 5.41 eV.", "Li_i(-1) has more electrons than such parts usually hold, near the conduction band, so some may be the host's own.", "In HSE06 the host traps a hole by itself, 0.10 eV from the band's edge, so a further one that a defect holds no more than 0.05 eV deeper isn't counted."]}, "run_times": ["search of many r²SCAN relaxations, four at a time, in the small cell, 12 runs (96 to 97 atoms): 2,139 to 6,693 s each on 16 vCPUs (AMD EPYC, Intel Xeon).", "r²SCAN relaxation, in the main cell, 64 runs: 79 to 865 s each on 8 vCPUs (AMD EPYC, Intel Xeon).", "HSE06 band edges, in the primitive cell (12 atoms): 17 s on 32 vCPUs (AMD EPYC).", "r²SCAN band edges, in the primitive cell, 2 runs (12 atoms): 8 to 42 s each on 32 vCPUs (AMD EPYC).", "HSE06 relaxation, in the main cell, 32 runs: 7 to 19 s each on one H100.", "r²SCAN relaxation, in the large cell: 94 s on 32 vCPUs (AMD EPYC).", "r²SCAN relaxation, in the large cell, 4 runs: 7 to 10 s each on one H100.", "PBE0 relaxation, in the main cell, 5 runs: 6 to 10 s each on one H100.", "PBE0 band edges, in the primitive cell (12 atoms): 15 s on 32 vCPUs (AMD EPYC)."]}